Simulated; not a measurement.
{"formula": "Mg3ZnBr8", "space_group": "R-3m", "property": "one free layer's structure and bands, and the energy to peel it off the crystal", "method": {"name": "r²SCAN+rVV10, with HSE06 for the gap that is marked so", "program": "dft", "known_error": "In our tests its exfoliation energies lay within the wide scatter of measurements for three crystals and 35% under the one measurement for a fourth, the gaps of 11 monolayers were on average a fifth narrower than tunnelling spectra give on a substrate (which itself narrows them), and the ionisation energies of three dichalcogenides were within 0.15 eV of the usual values on a substrate, so that with the narrow gaps their affinities came out 0.4 to 0.6 eV too large, while wide-gap BN's ionisation energy was 1.5 eV too small. Those tests were all without HSE06."}, "notes": ["The layer's values leave out spin–orbit coupling.", "The shortest contact between the crystal's layers is Br–Br.", "The layer was relaxed with about 14 Å of vacuum between its images, keeping its symmetry, and wasn't tested for distortions or unstable vibrations. Its cell is converged to about 0.3% by its stress, with any steps made between relaxations in fixed cells.", "The space group and the ground state are the bulk crystal's, as are the sizes of the errors in the later notes, though their warnings about the method hold for the layer too.", "The remaining notes are on the crystal's structure and ground state.", "The gap of a halide in r²SCAN+rVV10 is typically 25 to 35% too narrow, by our tests."], "caution": "Some of these results are doubtful; see the notes after them.", "structure": {"free_layer": {"layer_group_in_its_standard_setting": "p-3m1", "cell": {"a": 7.606, "b": 7.606, "gamma": 120.0}, "columns": ["element", "x", "y", "height_Å"], "atoms": [["Mg", 0.0, 0.5, 0.0], ["Mg", 0.5, 0.0, 0.0], ["Mg", 0.5, 0.5, 0.0], ["Zn", 0.0, 0.0, 0.0], ["Br", 0.3333, 0.6667, -1.507], ["Br", 0.3286, 0.1643, -1.492], ["Br", 0.8357, 0.1643, -1.492], ["Br", 0.8357, 0.6714, -1.492], ["Br", 0.1643, 0.3286, 1.492], ["Br", 0.1643, 0.8357, 1.492], ["Br", 0.6714, 0.8357, 1.492], ["Br", 0.6667, 0.3333, 1.507]], "relaxed_in": "r²SCAN+rVV10"}, "bulk_crystal": {"cell": {"a": 7.606, "c": 18.804}, "sites": [["Mg", "9d", 0.5, 0, 0.5], ["Zn", "3b", 0, 0, 0.5], ["Br", "6c", 0, 0, 0.2466], ["Br", "18h", 0.1643, 0.8357, 0.5793]], "relaxed_in": "r²SCAN+rVV10", "starting_structure": "a calculated one from the Alexandria database"}}, "values": {"exfoliation_energy_meV_per_Å2": 12.0, "exfoliation_energy_meV_per_atom": 50, "layer_band_gap_eV": 4.24, "layer_gap_is_direct": null, "layer_least_direct_gap_eV": 4.32, "layer_least_direct_gap_at": "a point 0.1 of the way from Γ to M", "layer_band_gap_hse06_eV": 4.98, "layer_ionisation_energy_eV": 7.63, "layer_electron_affinity_eV": 3.39, "layer_magnetic_order": "none", "layer_thickness_between_outermost_nuclei_Å": 3.01, "layer_strain_when_freed_percent": 0.0, "layer_spacing_in_the_crystal_Å": 6.27, "shortest_contact_between_layers_Å": 3.92}, "ground_state": {"method": "r²SCAN+rVV10", "program": "dft", "energy_above_hull_meV_per_atom": 14, "magnetic_order": "none"}, "notes_on_the_results": {"notes": ["The layer's gap comes out indirect, with its valence top at M and its conduction bottom at Γ, but by under 0.1 eV, too little for the method to settle.", "In HSE06, by the DFT code, at the same positions and without spin–orbit coupling, the layer's gap is 4.98 eV, direct or nearly so. The crystal's gap in HSE06 is 4.53 eV.", "The remaining notes are on the crystal's structure and ground state.", "The crystal's relaxation began in space group C2/m with 12 atoms in the primitive cell, and ended within 0.03 Å of the higher symmetry of space group R-3m."]}, "run_times": {"this_property": ["r²SCAN+rVV10 single point, 8 runs (12 atoms): from 16 s (45 k-points) to 18 s (9 k-points, cell with vacuum) on 4 vCPUs (Intel Xeon), summing to 2.2 min.", "r²SCAN+rVV10 relaxation in a fixed cell (12 atoms, 9 k-points, cell with vacuum, 3 steps): 20 s on 4 vCPUs (Intel Xeon).", "r²SCAN+rVV10 single point with band energies, 5 runs (12 atoms, 9 k-points, cell with vacuum): from 7 s (bands at 28 k-points) to 10 s (bands at 30 k-points) on 16 vCPUs (AMD EPYC), summing to 40 s.", "HSE06 single point with band energies (12 atoms, 9 k-points, bands at 3 k-points, cell with vacuum): 16 s on 16 vCPUs (AMD EPYC).", "HSE06 single point (12 atoms, 16 k-points): 7 s on 16 vCPUs (AMD EPYC).", "Together these used 27 vCPU-minutes."]}}